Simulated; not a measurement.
{"formula": "CaB5O8(OH)·H2O", "space_group": "P2_1/c", "property": "point defect", "of": {"defect": "O vacancy", "site": ["O", "4e", 0.3902, 0.6721, 0.282]}, "method": {"name": "r²SCAN+rVV10 supercell at one k-point, searched from several starting structures in PBEsol, corrected for its size, and set against HSE06's band edges", "program": "VASP 6.6.1, with our DFT code for the band edges and the permittivity, and pydefect 0.10.1 for the correction", "known_error": "Seven anion vacancies' levels were 0.6 eV from measured ones on average; formation energies were 0.5 eV off for Schottky and Frenkel pairs, nearly all in halides, and a like calculation of neutral oxygen vacancies was 0.8 eV off."}, "notes": ["H₂ and O₂ are taken as no richer than at 1000 K and 1 bar, and all else is at 0 K.", "The remaining notes are on the crystal's structure and ground state.", "The gap in r²SCAN+rVV10 is typically 20 to 30% too narrow, by our tests."], "caution": "Some of these results are doubtful; see the notes after them.", "structure": {"cell": {"a": 6.511, "b": 19.355, "c": 6.513, "beta": 119.4}, "sites": [["Ca", "4e", 0.1813, 0.1933, 0.0414], ["H", "4e", 0.1213, 0.0391, -0.0542], ["H", "4e", 0.1764, 0.5426, 0.093], ["H", "4e", 0.374, 0.0519, 0.1571], ["B", "4e", 0.0872, 0.155, 0.551], ["B", "4e", 0.2222, 0.6841, 0.3487], ["B", "4e", 0.3229, 0.6716, 0.0417], ["B", "4e", 0.3239, 0.0491, 0.6478], ["B", "4e", 0.4866, 0.6599, 0.7685], ["O", "4e", 0.0099, 0.1912, 0.3204], ["O", "4e", 0.0921, 0.6659, 0.8764], ["O", "4e", 0.1082, 0.0813, 0.5249], ["O", "4e", 0.2149, 0.0718, 0.0677], ["O", "4e", 0.2724, 0.6905, 0.5745], ["O", "4e", 0.3, 0.1884, 0.7257], ["O", "4e", 0.3337, 0.5217, 0.1632], ["O", "4e", 0.3902, 0.6721, 0.282], ["O", "4e", 0.4733, 0.5855, 0.7393], ["O", "4e", 0.5023, 0.6781, 0.9968]], "relaxed_in": "r²SCAN+rVV10", "starting_structure": "a measured one from the Crystallography Open Database"}, "values": {"host_band_gap_eV": 7.33, "stable_charges": [2, 0], "further_charges_may_be_stable": true, "transition_levels": [{"charges": "+2/0", "above_valence_band_eV": 1.72, "below_conduction_band_eV": 5.61}], "formation_energy_with_fermi_level_at_valence_band_top_eV": {"+2": 0.25, "+1": 2.75, "0": 3.69}, "formation_energy_with_fermi_level_in_mid_gap_eV": 3.69, "growth_for_these_energies": {"favours_the_defect": "most", "chemical_potentials_from_elements_at_0_K_eV": {"O": -1.85}, "in_equilibrium_with": ["the phases into which the crystal would decompose, in its place", "H₂ gas at 1000 K and 1 bar", "solid CaB₄O₇ from the Materials Project", "solid CaB₃O₄(OH)₃ from the Materials Project", "solid Ca₂B₁₀O₁₆[B(OH)₃](OH)₂·H₂O"]}, "opposite_growth": {"chemical_potentials_from_elements_at_0_K_eV": {"O": -1.1}, "in_equilibrium_with": ["the phases into which the crystal would decompose, in its place", "O₂ gas at 1000 K and 1 bar"], "adds_to_formation_energy_eV": 0.75}}, "ground_state": {"method": "r²SCAN+rVV10", "program": "our DFT code", "energy_above_hull_meV_per_atom": 8, "magnetic_order": "none"}, "notes_on_the_results": {"notes": ["Charges from +2 to −2 were calculated, in a supercell of 228 atoms whose images lie 11.2 Å apart. There, at one mean-value k-point, away from Γ, VASP relaxed 18 defect structures with PBEsol, and then, with r²SCAN+rVV10, the best at each charge that the defect held. A relaxation stops, often at its first step in the second functional, once it is predicted to gain under 4 meV more in the first or 8 meV in the second, and that gain is counted. One that runs out of steps may have up to 50 meV left. The size correction (after Kumagai and Oba) uses a static permittivity of 6.0 to 8.0 by axis. Of two sites it is on the one that is lowest at a charge of +2, by 0.25 eV in PBEsol. Its other charges were started only there, and on another site its levels may differ. Of the ten sites that O has, only three were calculated.", "Aligned by the mean electrostatic potential, HSE06's valence-band top lies 0.82 eV below r²SCAN+rVV10's, and its conduction-band bottom 0.46 eV above r²SCAN+rVV10's, whose gap is 6.04 eV with the supercell's settings. Unless it is said below, a deep level stays put while those edges move, so its depth changes by that edge's shift.", "The level (+2/0) takes more than one electron at once (negative U), and there the charge +1 lies 0.77 eV higher.", "At a charge of +2, its 2 nearest B (at first 1.39 Å away) move about 0.5 Å outwards. At a charge of 0, one H atom nearby moves 2.6 Å, into the empty site, and then has 1 B at 1.20 Å. At a charge of −2, one H atom nearby moves 2.1 Å towards the site, and then has 1 B at 1.26 Å, while one other H atom moves 1.5 Å towards the site.", "These energies put the crystal 8 meV per atom above its competing phases of other formulas, which is within the functional's error, so it is taken as level with them, which narrows the chemical potentials' range or fixes them.", "It didn't settle on every site, so a lower one may have been missed.", "At a charge of −2, but for the move of the conduction-band bottom to HSE06's, electrons are bound hardly more deeply than in the perfect crystal, if at all, and may lie on the host. So that charge isn't counted. Whether a charge more negative than 0 is stable isn't known, since that turns on an energy that this method can't give.", "These numbers aren't settled, and are only for information. With the Fermi level at the valence-band top, the formation energy came out at 10.02 eV at a charge of −1 and 15.13 eV at −2. Counted from the valence-band top, the runs put the level (0/−2) at 5.72 eV.", "Only the nearest neighbours are listed, so longer bonds may be left out. HSE06 often makes so wide a gap too narrow, by a few tenths of an eV or, in the widest, by over 2 eV, so levels may lie further from one edge or both than is given, and one just inside the true gap may be missed. The edges' error also passes into the formation energies of charged states, and of those with a shallow or localised carrier."]}, "run_times": {"this_property": ["Our DFT code, r²SCAN single point, 2 runs (76 atoms): 13 s (12 k-points) and 36 s (72 k-points) on 16 vCPUs (AMD EPYC).", "Our DFT code, r²SCAN single point with band energies, 4 runs (76 atoms): from 15 s (12 k-points, bands at 10 k-points) to 41 s (12 k-points, bands at 54 k-points) on 16 vCPUs (AMD EPYC), summing to 97 s.", "Our DFT code, HSE06 single point with band energies (76 atoms, 9 k-points, bands at 1 k-point): 2.4 min on 32 vCPUs (AMD EPYC).", "Our DFT code, r²SCAN DFPT Γ-point phonons, permittivity and Born charges with their ground state (76 atoms, 12 k-points, further k-points of its own for the field's response): 4.3 min on 16 vCPUs (AMD EPYC).", "pydefect, finite-size charge corrections, 21 runs: 3 to 7 s each on 4 vCPUs, summing to 85 s.", "Its runs, timed or not, include those on the perfect crystal, and any on an element, but not those behind its hull of competing phases."]}}